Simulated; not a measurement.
{"formula": "Bi3GeS6", "space_group": "Cmc2_1", "property": "electric field gradients and quadrupole couplings", "method": {"name": "r²SCAN+rVV10", "program": "dft", "known_error": "In our tests on 74 crystals, 83 quadrupole couplings of various elements lay typically 10% from the measured ones, and within 25% four times in five, though small ones can be far off."}, "notes": ["The gradients are for atoms at rest. Vzz is the tensor's principal value of largest size. A coupling is the size of eQVzz/h, for the isotope's tabulated quadrupole moment Q (Stone, IAEA, INDC(NDS)-0833, 2021, and for Bi arXiv:2503.19488). A site's number counts its element's sites in the structure's order. The gradients are calculated with harder PAW data than usual, which can change the gradients at elements other than Bi by about a tenth.", "Spin–orbit coupling is left out, which can move the gradients at and beside Bi. In our tests it moved some heavy elements' by next to nothing, and Bi's in Bi₂Se₃ by over half."], "caution": "Some of these results are doubtful; see the notes after them.", "values": {"sites": {"Bi1": {"Vzz_1e21_V_per_m2": 15.1, "asymmetry": 0.69, "Vzz_axis": "along a", "isotope": "209Bi", "quadrupole_coupling_size_MHz": 154, "highest_NQR_line_MHz": 24.7}, "Bi2": {"Vzz_1e21_V_per_m2": -15.5, "asymmetry": 0.93, "Vzz_axis": "at 41° to its shortest bond (to S)", "isotope": "209Bi", "quadrupole_coupling_size_MHz": 158, "highest_NQR_line_MHz": 24.5}, "Ge": {"Vzz_1e21_V_per_m2": -3.43, "asymmetry": 0.45, "isotope": "73Ge", "quadrupole_coupling_size_MHz": 16.3, "highest_NQR_line_MHz": 2.66}, "S1": {"Vzz_1e21_V_per_m2": 13.8, "asymmetry": 0.03, "isotope": "33S", "quadrupole_coupling_size_MHz": 23.1, "highest_NQR_line_MHz": 11.6}, "S2": {"Vzz_1e21_V_per_m2": 10.7, "asymmetry": 0.13, "isotope": "33S", "quadrupole_coupling_size_MHz": 17.9, "highest_NQR_line_MHz": 9.0}, "S3": {"Vzz_1e21_V_per_m2": 3.25, "asymmetry": 0.86, "isotope": "33S", "quadrupole_coupling_size_MHz": 5.45, "highest_NQR_line_MHz": 3.04}, "S4": {"Vzz_1e21_V_per_m2": 9.76, "asymmetry": 0.73, "isotope": "33S", "quadrupole_coupling_size_MHz": 16.4, "highest_NQR_line_MHz": 8.88}}}, "structure": {"cell": {"a": 11.039, "b": 13.769, "c": 6.585}, "sites": [["Bi", "4a", 0, 0.0979, 0], ["Bi", "8b", 0.1899, 0.4015, 0.0933], ["Ge", "4a", 0, 0.3005, 0.626], ["S", "4a", 0, 0.279, 0.2929], ["S", "4a", 0, 0.4538, 0.7447], ["S", "8b", 0.1603, 0.0275, 0.3008], ["S", "8b", 0.1632, 0.2348, 0.7847]], "relaxed_in": "r²SCAN+rVV10", "starting_structure": "a calculated one from the Alexandria database"}, "ground_state": {"method": "r²SCAN+rVV10", "program": "dft", "energy_above_hull_meV_per_atom": 100, "magnetic_order": "none"}, "notes_on_the_results": {"notes": ["At Bi2, a coarser mesh of k-points changes the gradient by 6%.", "By Löwdin's projections, Bi1's p orbital along the axis of Vzz holds 0.69 electrons, and the two across it 0.75 each on average; Bi2's p orbital along the axis of Vzz holds 0.77 electrons, and the two across it 0.73 each on average. These counts move charge from anions to cations, so they compare only between sites with like neighbours, and to about 0.03 electron. In our tests an imbalance of under 0.2 electron followed the gradient poorly.", "At Ge, S1, S2, S3 and S4, a coarser mesh of k-points may change the gradient by up to a quarter, or by 0.04 × 10²¹ V/m² where it is small.", "Where the asymmetry is near 1, Vzz's sign and axis say little.", "The remaining notes are on the crystal's structure and ground state.", "Spin–orbit coupling takes the ground state's density of states at the Fermi level from 0.42 to 0.27 per eV per atom."]}, "run_times": {"this_property": ["r²SCAN+rVV10 single point with electric field gradients, 2 runs (20 atoms, 800 eV cutoff): 60 s (192 k-points) and 98 s (360 k-points) on 16 vCPUs (AMD EPYC).", "r²SCAN+rVV10 single point (20 atoms, 192 k-points): 35 s on 16 vCPUs (AMD EPYC).", "Together these used 51 vCPU-minutes."]}}